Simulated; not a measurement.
{"material": "Ba(110) on SrO(001) (rock salt structure)", "family": "metal films on oxides and halides", "design": {"metal": "Ba(110)", "substrate": "SrO(001)"}, "interface": "Ba(110) on SrO(001) (rock salt structure)", "metal_structure": "bcc", "model": "A clean film on a clean face, at 0 K. It is strained to a common cell with at least six of its atoms to a layer, and never to a smaller one or a multiple of that, even where the two lattices match, so it usually meets the face at many different sites. The work of adhesion is the work to part them, or twice the metal's surface energy if that is less. The contact angle follows from it by the Young–Dupré equation.", "method": "r²SCAN+rVV10 with PAW at 450 eV, in the DFT code. The learned potential PET-MAD searched for the face's reconstruction and the film's placing, and DFT relaxed the lowest that it found, with the ceramic's lower half held and the film's outer layers rigid. There is no dipole correction. Each material's crystal and surface energy, and an insulator's band edges, were calculated once beforehand, and aren't among this design's timed runs.", "check_against_measurements": {"summary": "The work of adhesion was compared with published wetting, mostly read at second hand (Harding 1970, Ogino 1973, Li 1992, Gladkikh 2015, and others). Nearly all is of liquid drops, whose works were divided by 0.78, the median ratio of the liquids' measured tensions to the calculated surface energies. On 46 pairs, changes were 0.73 J/m² off, against 0.84 for predicting none, but changes of substrate alone were no better than predicting none, and Fe, Co and Ni on silica came out about 1 J/m² too low. So the least change is supported only for a change of metal. A single contact angle, fitted to all pairs, does better, at 0.60. Pairs that reacted in the laboratory were left out, though some are allowed here, such as Ti on MgO. The angle was not scored, and the height and the barrier are unchecked. Three pairs that were found later, on Y₂O₃ and BaTiO₃, were missed by 0.4 to 0.6 J/m², and leave those figures nearly as they are. Only 16 of the listed crystals were compared, so the rest are unchecked, as are films of Sb, Bi and compounds.", "properties": {"work of adhesion": {"bar": "missed, with an error in a change of 0.73 J/m² where at most 0.45 was allowed, and 73% of signs right where 80% were needed", "least_change_taken_as_resolved": "0.8 J/m²"}}, "failed": {"a work of adhesion's change between two substrates": "an error in a change of 0.68 J/m², against a bar of 0.45 and 0.60 for predicting no change"}}, "warnings": ["A barrier below about 1 eV may be no barrier at all, since r²SCAN's Fermi level stops near its own conduction edge, which lies up to 0.8 eV below HSE06's."], "caution": "Some of these results are doubtful; see the notes after them.", "work_of_adhesion_J_per_m2": 0.38, "work_to_part_J_per_m2": 0.38, "work_to_part_before_sides_relax_J_per_m2": 0.72, "work_to_part_by_PET_MAD_J_per_m2": 0.21, "given_back_as_sides_relax_J_per_m2": {"film": 0.21, "ceramic": 0.12}, "contact_angle_degrees": 92, "metal_surface_energy_J_per_m2": 0.4, "ceramic_surface_energy_mean_of_both_faces_J_per_m2": 0.76, "first_layer_above_highest_ceramic_atom_angstrom": 2.78, "first_layer_to_nearest_ceramic_atom": {"Ba–O": {"least_angstrom": 2.66, "mean_angstrom": 2.95, "film_atoms": 6, "film_atoms_near_the_least": 4, "near_means_within_angstrom": 0.35}, "Ba–Sr": {"least_angstrom": 3.6, "mean_angstrom": 3.88, "film_atoms": 6, "film_atoms_near_the_least": 4, "near_means_within_angstrom": 0.35}}, "in_the_top_angstrom_of_a_cell_of_the_bare_face": "1 Sr and 1 O", "area_angstrom2": 105.7, "film_principal_strains": [0.0262, -0.0325], "angle_as_laid_between_film_shortest_in_plane_bond_and_face_shortest_repeat_degrees": 8.1, "k_mesh": [5, 2, 1], "electron_barrier_with_HSE06_edges_eV": 0.75, "ceramic_HSE06_gap_on_its_mesh_eV": 4.79, "barrier_range_over_the_middle_atoms_eV": 0.81, "barrier_definition": "The bulk's HSE06 conduction edge, lined up on the electrostatic potential at the slab's middle atoms, less the slab's r²SCAN+rVV10 Fermi level. The range is the span of those atoms' line-ups. That span is between single sites of a thin, relaxed slab, and isn't the mean's error. In 173 test designs the innermost atoms alone moved the mean by at most about 0.25 eV.", "bulk_HSE06_and_r2SCAN_edges_seconds_on_16_CPUs": 6, "structure_relaxed_by_PET_MAD": {"cell_angstrom": [[3.635, 3.635, 0.0], [-14.539, 14.539, 0.0], [0.0, 0.0, 32.399]], "elements": ["O", "O", "O", "O", "O", "O", "O", "O", "Sr", "Sr", "Sr", "Sr", "Sr", "Sr", "Sr", "Sr", "O", "O", "O", "O", "O", "O", "O", "O", "Sr", "Sr", "Sr", "Sr", "Sr", "Sr", "Sr", "Sr", "O", "O", "O", "O", "O", "O", "O", "O", "Sr", "Sr", "Sr", "Sr", "Sr", "Sr", "Sr", "Sr", "O", "O", "O", "O", "O", "O", "O", "O", "Sr", "Sr", "Sr", "Sr", "Sr", "Sr", "Sr", "Sr", "Ba", "Ba", "Ba", "Ba", "Ba", "Ba", "Ba", "Ba", "Ba", "Ba", "Ba", "Ba", "Ba", "Ba", "Ba", "Ba", "Ba", "Ba", "Ba", "Ba", "Ba", "Ba", "Ba", "Ba"], "positions_angstrom": [[-9.087, 12.721, 5.555], [-9.087, 16.356, 5.555], [-5.452, 9.086, 5.555], [-5.452, 12.721, 5.555], [-1.817, 5.451, 5.555], [-1.817, 9.086, 5.555], [-12.722, 16.356, 5.555], [1.817, 5.451, 5.555], [-7.27, 14.538, 5.5], [-10.904, 14.538, 5.5], [-3.635, 10.904, 5.5], [-7.27, 10.904, 5.5], [-0.0, 7.269, 5.5], [-3.635, 7.269, 5.5], [-10.904, 18.173, 5.5], [-0.0, 3.634, 5.5], [-10.904, 10.904, 8.036], [-10.904, 14.539, 8.036], [-7.27, 7.27, 8.036], [-7.27, 10.904, 8.036], [-3.635, 3.635, 8.036], [-3.635, 7.27, 8.036], [-0.0, 0.0, 8.036], [0.0, 3.635, 8.036], [-9.087, 12.722, 8.036], [-12.722, 12.722, 8.036], [-5.452, 9.087, 8.036], [-9.087, 9.087, 8.036], [-1.817, 5.452, 8.036], [-5.452, 5.452, 8.036], [1.817, 1.817, 8.036], [-1.817, 1.817, 8.036], [-9.078, 12.715, 10.709], [-12.746, 12.748, 10.648], [-5.454, 9.093, 10.736], [-9.116, 9.12, 10.757], [-1.817, 5.454, 10.715], [-5.416, 5.419, 10.753], [1.82, 1.818, 10.683], [-1.791, 1.795, 10.654], [-10.892, 10.896, 10.608], [-10.902, 14.539, 10.568], [-7.26, 7.264, 10.669], [-7.254, 10.893, 10.678], [-3.643, 3.647, 10.608], [-3.638, 7.276, 10.682], [-0.001, 0.005, 10.514], [-0.003, 3.642, 10.577], [-11.008, 11.014, 13.46], [-10.938, 14.576, 12.998], [-7.263, 7.273, 13.187], [-7.308, 10.952, 13.358], [-3.524, 3.528, 13.494], [-3.588, 7.23, 13.273], [-14.534, 14.543, 13.635], [0.043, 3.599, 13.006], [-9.148, 12.79, 13.202], [-12.768, 12.773, 13.09], [-5.43, 9.073, 13.301], [-9.071, 9.08, 13.289], [-1.758, 5.398, 13.226], [-5.443, 5.45, 13.309], [-12.719, 16.362, 13.19], [-1.773, 1.781, 13.104], [-3.171, 3.161, 16.163], [3.651, 3.64, 16.17], [-7.267, 7.282, 16.663], [-3.476, 7.11, 16.479], [-11.339, 11.349, 16.087], [-7.417, 11.064, 16.291], [-0.719, 4.356, 19.548], [-0.24, 0.247, 20.123], [-5.558, 9.2, 20.03], [-4.975, 4.976, 19.928], [-10.545, 14.183, 19.447], [-9.803, 9.801, 19.866], [-2.59, 2.598, 23.357], [1.65, 1.992, 23.357], [-7.436, 7.444, 23.357], [-3.196, 6.839, 23.357], [-12.283, 12.291, 23.357], [-8.042, 11.685, 23.357], [-0.773, 4.416, 26.899], [-0.167, 0.175, 26.899], [-5.619, 9.262, 26.899], [-5.013, 5.021, 26.899], [-10.465, 14.108, 26.899], [-9.86, 9.868, 26.899]]}, "structure_relaxed_by_DFT": {"cell_angstrom": [[3.635, 3.635, 0.0], [-14.539, 14.539, 0.0], [0.0, 0.0, 32.399]], "elements": ["O", "O", "O", "O", "O", "O", "O", "O", "Sr", "Sr", "Sr", "Sr", "Sr", "Sr", "Sr", "Sr", "O", "O", "O", "O", "O", "O", "O", "O", "Sr", "Sr", "Sr", "Sr", "Sr", "Sr", "Sr", "Sr", "O", "O", "O", "O", "O", "O", "O", "O", "Sr", "Sr", "Sr", "Sr", "Sr", "Sr", "Sr", "Sr", "O", "O", "O", "O", "O", "O", "O", "O", "Sr", "Sr", "Sr", "Sr", "Sr", "Sr", "Sr", "Sr", "Ba", "Ba", "Ba", "Ba", "Ba", "Ba", "Ba", "Ba", "Ba", "Ba", "Ba", "Ba", "Ba", "Ba", "Ba", "Ba", "Ba", "Ba", "Ba", "Ba", "Ba", "Ba", "Ba", "Ba"], "positions_angstrom": [[-9.087, 12.721, 5.555], [-9.087, 16.356, 5.555], [-5.452, 9.086, 5.555], [-5.452, 12.721, 5.555], [-1.817, 5.451, 5.555], [-1.817, 9.086, 5.555], [-12.722, 16.356, 5.555], [1.817, 5.451, 5.555], [-7.27, 14.538, 5.5], [-10.904, 14.538, 5.5], [-3.635, 10.904, 5.5], [-7.27, 10.904, 5.5], [-0.0, 7.269, 5.5], [-3.635, 7.269, 5.5], [-10.904, 18.173, 5.5], [-0.0, 3.634, 5.5], [-10.904, 10.904, 8.036], [-10.904, 14.539, 8.036], [-7.27, 7.27, 8.036], [-7.27, 10.904, 8.036], [-3.635, 3.635, 8.036], [-3.635, 7.27, 8.036], [0.0, 0.0, 8.036], [0.0, 3.635, 8.036], [-9.087, 12.722, 8.036], [-12.722, 12.722, 8.036], [-5.452, 9.087, 8.036], [-9.087, 9.087, 8.036], [-1.817, 5.452, 8.036], [-5.452, 5.452, 8.036], [1.817, 1.817, 8.036], [-1.817, 1.817, 8.036], [-9.078, 12.714, 10.661], [-12.743, 12.744, 10.613], [-5.454, 9.09, 10.675], [-9.116, 9.116, 10.691], [-1.829, 5.464, 10.66], [-5.43, 5.43, 10.694], [1.814, 1.821, 10.639], [-1.8, 1.8, 10.616], [-10.904, 10.905, 10.618], [-10.912, 14.547, 10.547], [-7.265, 7.265, 10.639], [-7.263, 10.898, 10.66], [-3.643, 3.643, 10.625], [-3.639, 7.274, 10.663], [-0.004, 0.005, 10.565], [-0.003, 3.638, 10.554], [-10.991, 10.992, 13.344], [-10.94, 14.576, 12.924], [-7.277, 7.278, 13.111], [-7.315, 10.95, 13.285], [-3.556, 3.557, 13.333], [-3.598, 7.233, 13.27], [-14.543, 14.545, 13.454], [0.03, 3.605, 12.94], [-9.175, 12.81, 13.168], [-12.768, 12.768, 13.088], [-5.438, 9.073, 13.259], [-9.079, 9.079, 13.226], [-1.751, 5.387, 13.184], [-5.457, 5.457, 13.262], [-12.725, 16.362, 13.178], [-1.786, 1.786, 13.088], [-3.195, 3.197, 16.092], [3.64, 3.637, 16.109], [-7.291, 7.293, 16.746], [-3.495, 7.132, 16.282], [-11.338, 11.34, 16.066], [-7.409, 11.046, 16.124], [-0.643, 4.283, 19.476], [-0.176, 0.18, 20.132], [-5.565, 9.204, 20.056], [-4.947, 4.952, 19.861], [-10.568, 14.207, 19.375], [-9.817, 9.821, 19.825], [-2.581, 2.587, 23.387], [1.659, 1.981, 23.387], [-7.428, 7.433, 23.387], [-3.187, 6.828, 23.387], [-12.274, 12.28, 23.387], [-8.034, 11.674, 23.387], [-0.764, 4.404, 26.928], [-0.158, 0.164, 26.928], [-5.61, 9.251, 26.928], [-5.004, 5.01, 26.928], [-10.457, 14.097, 26.928], [-9.851, 9.856, 26.928]]}, "notes_on_the_results": {"warnings": ["The first layer's atoms have moved sideways against one another by 1.2 Å in rms, so that layer has turned or rearranged under the rest of the film, and the results are for that structure. In PET-MAD this placing takes 0.21 J/m² to part, against a median of 0.19 for all 16.", "The ceramic's top, from which the height is taken, is at its highest O, and 0.29 Å above the bare face's. Of the atoms in its outer 1 Å, 5 of 8 O have risen by 0.17 to 0.35 Å, 1 of 8 Sr has risen by 0.10 Å and 2 of 8 O have sunk by 0.16 to 0.18 Å. The rest have kept their heights within 0.1 Å.", "Relaxed from where they part, the two sides would give 0.54 J/m². The work to part is less, since a side lies lower when it's relaxed as it was first made."]}, "run_times": ["search of a film's placings with PET-MAD (88 atoms): 86 s on 16 vCPUs (AMD EPYC).", "r²SCAN+rVV10 relaxation of a slab, 5 runs (24 to 88 atoms): 47 to 310 s each on 16 vCPUs (AMD EPYC, Intel Xeon).", "r²SCAN+rVV10 levels of a slab (88 atoms): 85 s on 16 vCPUs (AMD EPYC)."]}